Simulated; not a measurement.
{"formula": "Rb2WBr6", "space_group": "C2/m", "property": "altermagnetism and spin splitting", "method": {"name": "r²SCAN+U+rVV10 (U = 3 eV on W)", "program": "dft", "known_error": "Its classing of a given order agreed with a second analysis for all 137 antiferromagnets in our tests, so it is as sure as the calculated order and structure."}, "notes": ["The values leave out spin–orbit coupling.", "The remaining notes are on the crystal's structure and ground state.", "The magnetic orders were compared without spin–orbit coupling, which is strong on W, and can change which is lowest.", "r²SCAN+U+rVV10 can choose the wrong magnetic order, or give one to a crystal that really has none.", "With a U, an order of the d orbitals can distort a crystal far more than it really does."], "caution": "The crystal's structure or ground state is in some doubt; see the notes after the results.", "structure": {"cell": {"a": 12.842, "b": 7.371, "c": 7.375, "beta": 124.73}, "sites": [["Rb", "4i", 0.2499, 0, 0.7493], ["W", "2a", 0, 0, 0], ["Br", "4i", 0.2426, 0, 0.2425], ["Br", "8j", 0.0002, 0.2444, 0.7558]], "relaxed_in": "r²SCAN+U+rVV10 (U = 3 eV on W)", "starting_structure": "a measured one from the Crystallography Open Database"}, "values": {"is_altermagnet": false, "largest_spin_moment_within_a_sphere_μB": 1.39}, "ground_state": {"method": "r²SCAN+U+rVV10", "program": "dft", "energy_above_hull_meV_per_atom": 0, "magnetic_order": "antiferromagnetic"}, "notes_on_the_results": {"notes": ["In the calculated order, spins are parallel out to 7.37 Å, and opposed in all of the W–W pairs at 7.40 Å and in all at 7.43 Å. The real crystal's pattern can be another.", "It isn't an altermagnet, since a translation takes one spin's atoms to the other's, which makes the two spins' bands the same at every k-point. None of the orders that were searched is one.", "The remaining notes are on the crystal's structure and ground state.", "The crystal's structure is within 0.1 Å of space group Fm-3m.", "The crystal's relaxation began in space group Fm-3m with 9 atoms in the primitive cell, and didn't keep that symmetry.", "The gap in r²SCAN+U+rVV10 may be too narrow, but a U on Mo or W can also open a gap in a crystal that is really a metal."]}}